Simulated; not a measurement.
{"formula": "BiScS2", "space_group": "P1", "property": "dielectric response", "method": {"name": "r²SCAN perturbation theory for the field, and r²SCAN+rVV10 finite displacements for the vibrations, at 0 K", "program": "dft", "known_error": "In our tests of r²SCAN on salts of Pb or Bi, without spin–orbit coupling, the static permittivity was typically 17% from the measured one and up to 68% (12 crystals), and the electronic permittivity was typically 26% too low where it was over 10 (6 crystals)."}, "notes": ["r²SCAN can greatly overstate the polar distortion of a salt of Pb or Bi, and the frequencies and the static permittivity may then be well off.", "The indices and the reflectance, at normal incidence, hold well below the gap and above the vibrations, and the polarisability is by Clausius and Mossotti's relation. A single permittivity is a mean over directions, and the single index and the reflectance follow from the mean electronic permittivity. The principal indices are listed lowest first, and the birefringence is their spread.", "Tensors have x along a and y in the plane of a and b, and a Born tensor is that of the atom at its site's listed position, with a row for each direction of the field. An element's sites are numbered in the structure's order.", "The listed frequencies are harmonic, at Γ and transverse, with each degenerate set given once. Stability away from Γ wasn't calculated.", "The static permittivity is for a cell that keeps its shape, so it leaves out any part from a piezoelectric strain.", "The remaining notes are on the crystal's structure and ground state.", "Without spin–orbit coupling, the gap in r²SCAN+rVV10 of a compound of Pb, Bi or Po can be far wider than the real one, as it is in PbTe and Bi₂Te₃.", "With spin–orbit coupling a gap in r²SCAN+rVV10 is usually too narrow, so it needn't be nearer the real one than the gap without."], "caution": "Some of these results are doubtful; see the notes after them.", "values": {"static_permittivity": 21.0, "electronic_permittivity": 10.3, "ionic_permittivity": 10.7, "refractive_index": 3.22, "principal_refractive_indices": [2.874, 3.293, 3.452], "birefringence": 0.578, "reflectance_below_the_gap": 0.276, "electronic_polarisability_Å3_per_formula_unit": 18.1, "static_permittivity_tensor": [[20.6, -2.6, 0.7], [-2.6, 17.2, 0.4], [0.7, 0.4, 25.3]], "electronic_permittivity_tensor": [[11.9, -0.31, 0.2], [-0.31, 8.31, -0.28], [0.2, -0.28, 10.9]], "born_charges_e": [{"site": "Bi1", "mean": 1.7, "tensor": [[0.55, -0.36, -0.01], [-0.17, 0.54, 0.56], [-0.36, 0.67, 4.02]]}, {"site": "Bi2", "mean": 1.81, "tensor": [[0.58, -0.45, 0.06], [-0.28, 0.8, -0.41], [0.5, -0.65, 4.03]]}, {"site": "Sc1", "mean": 4.07, "tensor": [[4.46, -0.09, 0.06], [-0.03, 4.83, -0.2], [0.02, 0.88, 2.91]]}, {"site": "Sc2", "mean": 3.85, "tensor": [[4.37, 0.04, 0.02], [-0.02, 3.66, 0.25], [-0.02, -0.73, 3.52]]}, {"site": "S1", "mean": -2.66, "tensor": [[-2.03, 0.14, 0.09], [0.02, -2.06, -0.82], [0.02, -0.37, -3.89]]}, {"site": "S2", "mean": -3.22, "tensor": [[-2.87, 0.24, 0], [0.23, -2.45, -0.09], [-0.08, -0.17, -4.34]]}, {"site": "S3", "mean": -2.67, "tensor": [[-2.14, 0.13, -0.19], [0.1, -2.05, 0.78], [-0.13, 0.23, -3.82]]}, {"site": "S4", "mean": -2.88, "tensor": [[-2.94, 0.36, -0.04], [0.16, -3.26, -0.06], [0.05, 0.14, -2.44]]}], "infrared_active_frequencies_cm-1": [36, 41, 68, 111, 121, 127, 130, 136, 201, 204, 208, 220, 233, 239, 246, 260, 276, 291, 310, 327, 338], "permittivity_that_each_adds": [1.13, 0.04, 0.11, 0.06, 1.03, 0.27, 1.56, 0.17, 0.06, 0.05, 0.2, 0.13, 2.12, 1.18, 0.86, 0.08, 0.45, 0.23, 0.49, 0.04, 0.44], "other_optical_frequencies_cm-1": [], "highest_polar_longitudinal_frequency_cm-1": 384}, "structure": {"cell": {"a": 3.888, "b": 6.368, "c": 8.165, "alpha": 93.1, "beta": 96.23, "gamma": 90.58}, "sites": [["Bi", "1a", 0, 0, 0], ["Bi", "1a", 0.4846, 0.6393, 0.0018], ["Sc", "1a", 0.1082, 0.4348, 0.4988], ["Sc", "1a", 0.6086, 0.9429, 0.505], ["S", "1a", 0.0673, 0.082, 0.3263], ["S", "1a", 0.1505, 0.7876, 0.6719], ["S", "1a", 0.5751, 0.594, 0.3259], ["S", "1a", 0.6464, 0.2917, 0.6642]], "relaxed_in": "r²SCAN+rVV10", "starting_structure": "a calculated one from the Alexandria database"}, "ground_state": {"method": "r²SCAN+rVV10", "program": "dft", "energy_above_hull_meV_per_atom": 54, "magnetic_order": "none"}, "notes_on_the_results": {"notes": ["The least direct gap is only 0.81 eV in r²SCAN+rVV10, whose gaps are usually too narrow, and spin–orbit coupling is left out, so the electronic permittivity and the figures that follow from it may be far off.", "Of the 10.7 that the ions add to the mean permittivity, 2.12 comes from the vibration at 233 cm⁻¹ (kinetic energy 52% Sc and 48% S), 1.56 from that at 130 cm⁻¹ (43% S, 38% Sc and 19% Bi) and 1.18 from that at 239 cm⁻¹ (54% S and 46% Sc). The lowest vibration that adds 0.1 or more is at 36 cm⁻¹ (45% Bi, 31% S and 24% Sc), and adds 1.13. The polar vibrations' mean frequency, weighted by what each adds and taken over inverse squares, is 93 cm⁻¹.", "The lowest optical vibration's kinetic energy is 45% Bi, 31% S and 24% Sc, and the highest one's 67% S and 33% Sc.", "Spin–orbit coupling closes the gap in r²SCAN+rVV10, so these values, which leave it out, may be far off."]}, "run_times": {"this_property": ["r²SCAN+rVV10 finite-difference Γ-point phonons with their ground state (8 atoms, 108 k-points): 4.0 min on 16 vCPUs (Intel Xeon).", "r²SCAN DFPT permittivity and Born charges with their ground state (8 atoms, 108 k-points, 450-point k-mesh for the density and further k-points of its own for the field's response): 8.5 min on 16 vCPUs (Intel Xeon).", "Together these used 3.3 vCPU-hours."]}}